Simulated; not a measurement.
{"formula": "LaRh3B2", "space_group": "P6/mmm", "property": "surface energy and work function", "of": {"face": "(1 0 -1 1)", "termination": "half a plane of Rh, with B at 0.44 Å beneath it as cut"}, "method": {"name": "r²SCAN on a slab", "program": "dft", "known_error": "In our r²SCAN tests, work functions were 0.2 eV too low on average and up to 0.7 (37 faces of 16 crystals), and five elements' mean surface energies within 21% of measurement; compounds' are untested."}, "notes": ["The surface stress is rough: in our test on one face of a metal, it went from 0.8 to 1.9 N/m with the mesh and the thickness.", "The cut leaves half of one plane on each side, and a face that ends in a whole plane can have very different values.", "The slab is bare and stoichiometric. A learned potential (PET-OMat) chose its cut and starting positions, from which r²SCAN relaxed it. A reconstruction may have been missed, and no other thickness was tried."], "values": {"surface_energy_J_per_m2": 1.43, "work_function_eV": 3.32, "tensile_surface_stress_averaged_over_directions_N_per_m": -0.2, "outer_atoms_move_out_from_slab_middle_A": {"Rh": -0.41}}, "structure": {"cell": {"a": 5.496, "c": 3.128}, "sites": [["La", "1a", 0, 0, 0], ["Rh", "3g", 0.5, 0, 0.5], ["B", "2c", "1/3", "2/3", 0]], "relaxed_in": "r²SCAN", "starting_structure": "a measured one from the Crystallography Open Database", "slab": {"atoms": 60, "thickness_A": 13.1, "surface_cell": {"a": 6.32, "b": 10.02, "gamma": 81.1}}}, "ground_state": {"method": "r²SCAN", "program": "dft", "energy_above_hull_meV_per_atom": 20, "magnetic_order": "none"}, "notes_on_the_results": {"notes": ["The cut breaks 19.2 La–Rh (3.16 Å), 19.2 Rh–B (2.23 Å), 16.0 Rh–Rh (2.75 to 3.13 Å), 6.4 La–B (3.17 Å) and 3.2 La–La (3.13 Å) bonds per nm², for the two new faces together.", "Another cut of this face gives 1.47 J/m², as the mean of its two sides."]}, "run_times": {"this_property": ["The learned potential PET-OMat, first guess at the structure, which DFT may not use (6 atoms): 12 s on 4 vCPUs (Intel Xeon).", "The learned potential PET-OMat, screening and relaxations of candidate slabs, 3 runs (at most 112 atoms): from 41 s (1 face) to 3.3 min (11 faces) on 16 vCPUs (AMD EPYC), summing to 4.9 min.", "r²SCAN relaxation in a fixed cell, 5 runs (cell with vacuum): from 27 s (18 atoms, 84 k-points, 5 steps) to 2.9 min (60 atoms, 24 k-points, 6 steps) on 16 vCPUs (AMD EPYC), summing to 6.9 min.", "r²SCAN single point, 7 runs: from 15 s (12 atoms, 1,260 k-points) to 2.0 min (60 atoms, 54 k-points, cell with vacuum) on 16 vCPUs (AMD EPYC), summing to 7.4 min.", "r²SCAN single point, 3 runs: from 29 s (6 atoms, 2,500 k-points) to 82 s (12 atoms, 1,260 k-points) on 4 vCPUs (AMD EPYC), summing to 2.6 min.", "Together these used 5.3 vCPU-hours.", "These runs were for 5 cuts of its faces together."]}}